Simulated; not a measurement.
{"material": "amorphous Si₅₃Al₂₅Zr₂₂ oxynitride with 47% N", "family": "silicate glasses and oxynitrides", "design": {"base": "Si", "second": "Al", "second_percent": 25, "third": "Zr", "third_percent": 22, "fourth": null, "fourth_percent": 0, "nitrogen": 47}, "nominal_atomic_percent": {"Al": 9.93, "N": 28.34, "O": 31.95, "Si": 21.05, "Zr": 8.74}, "method": "One cell of this glass, which learned potentials quenched from the melt and DFT then relaxed. One cell's values scatter about the glass's. Springs kept the hot anions from pairing. So fast a quench leaves more disorder than a real glass has, and the composition may really crystallise or unmix. VASP then calculated the cells in r²SCAN+rVV10 at one k-point, without spin. A cell counts as relaxed if no force is over 0.15 eV/Å. A learned potential proposes how the ions follow a strain or a field, and directions in which it slides are pinned. That can leave one cell's modulus a fifth too high. The moduli are Voigt's averages, an upper bound. Neighbours are counted within 1.32 times the cation's usual distance to its three nearest anions, and their means are over the cations. The mean bond length averages each kind of bond's median. The formation energy is from the elements' crystals and molecules, whose runs had their own cutoff and k-meshes, with no correction. The electrons' responses are plain r²SCAN's. The spectrum is of independent electrons on a finer mesh, with the empty bands raised by HSE06's shift. Tauc's line is fitted where α is 30,000 to 200,000 per cm, and no gap is given where it ends well below the cells' lowest transitions. The index is at 633 nm, from ε∞ in a finite field, with that spectrum's dispersion.", "check_against_measurements": {"summary": "Against measurements on dense films and bulk glasses of oxides and oxynitrides, this method's mean error, and its root-mean-square error in a change, were: density 1% low and 5% (45 cases); Young's modulus 18% low and 21% (29 cases); index 1% high and 3% (34 cases); dielectric constant κ 3% low and 37% (76 cases); Tauc gap 13% low and 23% (31 cases, and 1 with no value). Over amorphous materials of all sorts, they were 1% high and 2% for 50 bond lengths, and 1% high and 13% for 53 coordination numbers. No formation energy or thermal conductivity was compared.", "properties": {"density": {"bar": "met", "least_change_taken_as_resolved": "12%"}, "Young's modulus": {"bar": "missed, with an error in a change of 21% (23% among films), against a bar of 11% and 64% for predicting no change", "least_change_taken_as_resolved": "26%"}, "refractive index": {"bar": "missed, with an error in a change of 4.1% among films, against a bar of 3.5% and 19% for predicting no change", "least_change_taken_as_resolved": "7%"}, "dielectric constant κ": {"bar": "missed, with an error in a change of 37% (45% among films), against a bar of 15% and 90% for predicting no change", "least_change_taken_as_resolved": "45%"}, "Tauc gap": {"bar": "missed, with an error in a change of 23%, against a bar of 9% and 39% for predicting no change", "least_change_taken_as_resolved": "26%"}, "mean bond length": {"bar": "missed, with an error in a change of 2.7% among films, against a bar of 2% and 22% for predicting no change", "least_change_taken_as_resolved": "4%"}, "mean coordination number": {"bar": "missed, with an error in a change of 13% (15% among films), against a bar of 10% and 69% for predicting no change", "least_change_taken_as_resolved": "17%"}}}, "atoms_in_the_cell": {"Al": 10, "N": 28, "O": 31, "Si": 20, "Zr": 9}, "density_g_per_cm3": 3.621, "youngs_modulus_gpa": 151.062, "mean_coordination": 4.564, "mean_bond_length_angstrom": 1.87, "formation_energy_ev_per_atom": -2.226, "static_dielectric_constant": 11.976, "refractive_index": 1.991, "tauc_gap_ev": 3.889, "bulk_modulus_gpa": 111.391, "shear_modulus_gpa": 59.288, "electronic_dielectric_constant": 3.828, "hse06_gap_between_levels_at_gamma_ev": 3.998, "failures": [], "structure_from_the_learned_potential": {"cubic_cell_side_angstrom": 10.518, "positions_angstrom": {"Al": [[0.997, 3.582, 3.141], [9.306, 5.135, 4.975], [3.526, 3.939, 4.518], [4.664, 5.974, 2.035], [8.693, 3.932, 7.529], [10.141, 9.11, 8.413], [4.402, 7.582, 6.26], [1.008, 4.847, 6.346], [6.953, 4.689, 10.323], [5.661, 0.782, 2.0]], "N": [[4.71, 7.319, 0.293], [2.708, 10.361, 2.917], [4.441, 4.308, 2.918], [5.744, 0.819, 8.846], [0.957, 2.066, 4.21], [0.183, 10.226, 1.602], [1.358, 9.787, 8.291], [3.084, 7.013, 2.311], [2.564, 5.863, 10.25], [2.16, 8.762, 0.385], [5.574, 8.94, 7.059], [10.356, 0.991, 6.616], [5.962, 7.111, 2.855], [4.839, 2.104, 0.941], [0.78, 5.927, 7.832], [1.584, 3.673, 9.108], [9.948, 8.453, 6.62], [7.926, 10.136, 6.3], [5.151, 3.622, 5.451], [7.534, 5.097, 4.348], [9.149, 0.042, 8.986], [9.218, 7.433, 8.814], [4.189, 3.577, 8.524], [5.93, 6.508, 5.754], [5.58, 1.106, 6.063], [10.011, 3.752, 6.141], [5.062, 4.757, 0.476], [3.19, 7.796, 4.907]], "O": [[2.139, 0.043, 5.593], [8.044, 7.824, 4.723], [2.507, 3.933, 6.372], [8.606, 4.677, 9.203], [8.124, 2.174, 7.574], [0.025, 5.725, 10.506], [6.44, 6.02, 8.803], [2.318, 0.646, 0.105], [5.731, 9.508, 4.481], [7.84, 6.252, 0.453], [3.573, 2.013, 4.331], [3.77, 6.755, 7.615], [8.451, 9.114, 1.642], [7.013, 3.789, 1.578], [0.168, 7.742, 2.855], [6.61, 8.761, 9.372], [6.105, 1.787, 3.393], [0.24, 6.166, 5.327], [1.729, 3.341, 1.612], [6.691, 3.052, 9.592], [3.925, 9.492, 9.07], [7.017, 0.881, 0.781], [2.458, 1.603, 7.584], [9.587, 9.742, 4.065], [9.926, 4.377, 3.348], [8.703, 5.981, 6.737], [2.003, 4.779, 4.065], [7.014, 4.212, 6.972], [5.363, 9.63, 1.752], [8.737, 2.05, 4.558], [9.278, 2.183, 1.452]], "Si": [[5.445, 9.692, 8.631], [9.86, 9.103, 2.568], [5.361, 3.615, 1.71], [10.17, 2.166, 5.354], [9.103, 6.117, 9.915], [8.834, 0.72, 7.441], [6.225, 10.081, 5.921], [2.67, 3.193, 7.866], [2.995, 7.308, 0.628], [1.436, 0.437, 7.035], [1.86, 10.177, 1.424], [1.188, 5.329, 9.387], [6.044, 1.705, 10.224], [6.352, 4.821, 5.609], [6.866, 6.766, 4.256], [5.219, 2.05, 4.759], [8.953, 9.058, 5.392], [10.024, 6.869, 7.238], [2.448, 9.831, 9.576], [2.23, 0.909, 4.209]], "Zr": [[1.689, 6.891, 3.884], [5.818, 2.564, 7.578], [9.08, 0.421, 0.518], [6.472, 8.058, 0.939], [4.217, 8.7, 3.359], [3.016, 3.448, 0.215], [4.409, 5.773, 9.126], [7.179, 7.424, 7.689], [8.395, 3.103, 2.904]]}}, "structure_relaxed_by_dft": {"cubic_cell_side_angstrom": 10.523, "positions_angstrom": {"Al": [[1.018, 3.604, 3.137], [9.311, 5.155, 4.951], [3.558, 3.962, 4.536], [4.638, 5.966, 2.006], [8.707, 3.942, 7.506], [10.098, 9.087, 8.426], [4.419, 7.54, 6.247], [1.014, 4.849, 6.31], [6.881, 4.704, 10.314], [5.718, 0.763, 2.028]], "N": [[4.726, 7.333, 0.337], [2.725, 10.424, 2.952], [4.482, 4.337, 2.973], [5.835, 0.782, 8.864], [0.95, 2.081, 4.202], [0.185, 10.313, 1.641], [1.317, 9.803, 8.327], [3.072, 7.048, 2.308], [2.473, 6.27, 10.081], [2.234, 8.929, 0.464], [5.562, 8.905, 7.082], [10.337, 0.992, 6.601], [5.953, 7.112, 2.855], [4.863, 2.048, 0.946], [0.735, 5.889, 7.806], [1.73, 3.796, 9.142], [9.977, 8.468, 6.619], [7.915, 10.137, 6.301], [5.176, 3.6, 5.477], [7.549, 5.093, 4.31], [9.132, 0.034, 8.984], [9.202, 7.409, 8.804], [4.239, 3.448, 8.529], [5.962, 6.508, 5.725], [5.543, 1.066, 6.096], [10.012, 3.755, 6.111], [5.025, 4.755, 0.486], [3.199, 7.811, 4.908]], "O": [[2.156, 0.095, 5.641], [8.082, 7.831, 4.675], [2.521, 3.931, 6.361], [8.604, 4.674, 9.165], [8.141, 2.181, 7.565], [0.008, 5.673, 10.519], [6.358, 5.948, 8.862], [2.277, 0.769, 0.096], [5.73, 9.459, 4.51], [7.841, 6.225, 0.453], [3.566, 2.037, 4.365], [3.877, 6.558, 7.527], [8.479, 9.153, 1.64], [6.962, 3.745, 1.58], [0.192, 7.813, 2.855], [6.594, 8.71, 9.382], [6.097, 1.739, 3.434], [0.23, 6.19, 5.327], [1.812, 3.301, 1.625], [6.708, 3.045, 9.603], [3.914, 9.566, 9.073], [7.07, 0.888, 0.814], [2.362, 1.63, 7.69], [9.585, 9.786, 4.086], [9.96, 4.41, 3.324], [8.684, 5.999, 6.706], [2.014, 4.788, 4.086], [7.039, 4.221, 6.947], [5.39, 9.63, 1.764], [8.731, 2.076, 4.511], [9.328, 2.267, 1.394]], "Si": [[5.46, 9.679, 8.647], [9.865, 9.168, 2.586], [5.292, 3.618, 1.705], [10.155, 2.168, 5.331], [9.101, 6.085, 9.91], [8.821, 0.708, 7.435], [6.215, 10.055, 5.945], [2.718, 3.216, 7.845], [3.016, 7.432, 0.63], [1.393, 0.449, 7.061], [1.85, 10.245, 1.504], [1.204, 5.427, 9.392], [6.094, 1.687, 10.238], [6.369, 4.814, 5.58], [6.894, 6.775, 4.234], [5.214, 2.024, 4.788], [8.958, 9.063, 5.403], [10.021, 6.871, 7.202], [2.432, 9.866, 9.575], [2.236, 0.948, 4.246]], "Zr": [[1.695, 6.913, 3.88], [5.877, 2.548, 7.57], [9.109, 0.485, 0.499], [6.495, 8.037, 0.95], [4.245, 8.684, 3.35], [2.866, 2.815, 0.14], [4.258, 5.658, 9.198], [7.104, 7.317, 7.731], [8.402, 3.158, 2.867]]}}, "run_times": ["melt and quench on the learned potential PET-MAD-S 1.6 (with VASP's single points, to correct its pressure), 6 runs (98 to 103 atoms): 2,634 to 2,880 s each on 4 vCPUs (Intel Xeon).", "r²SCAN+rVV10 relaxation in VASP, 6 runs (98 to 103 atoms): 170 to 1,460 s each on 16 vCPUs (AMD EPYC, Intel Xeon).", "r²SCAN response to a field in VASP, 4 runs (98 to 101 atoms): 1,218 to 1,681 s each on 16 vCPUs (AMD EPYC, Intel Xeon).", "r²SCAN+rVV10 force constants in VASP, 4 runs (98 to 101 atoms): 388 to 632 s each on 16 vCPUs (AMD EPYC, Intel Xeon).", "r²SCAN+rVV10 elastic constants in VASP, 5 runs (98 to 103 atoms): 496 to 1,108 s each on 16 vCPUs (AMD EPYC, Intel Xeon).", "HSE06 levels in VASP, 4 runs (98 to 101 atoms): 108 to 175 s each on 16 vCPUs (AMD EPYC, Intel Xeon).", "r²SCAN optical spectrum in VASP, 4 runs (98 to 101 atoms): 463 to 663 s each on 16 vCPUs (AMD EPYC, Intel Xeon).", "r²SCAN+rVV10 elastic constants in VASP, with no result: 715 s on 16 vCPUs (Intel Xeon)."]}